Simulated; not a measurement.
{"material": "amorphous SiO₂/largely crystalline HfO₂ with an oxide layer of 50% B and 50% Mo", "family": "dipole layers between amorphous silica and largely crystalline hafnia", "design": {"dopant": "Mo", "codopant": "B", "share": 50}, "added_cations_1e14_per_cm2": {"B": 3.63, "Mo": 3.63}, "method": "Learned potentials made this structure. NEP89 quenched the two films, and PET-MAD relaxed them, and then, with every mass set to 25 u, melted the middle of the stack at 5000 K, held it at 3200 K for 4.5 ps, cooled it to 1400 K in 9 ps and then to 100 K, and relaxed it. r²SCAN at 500 eV (PAW, Γ point, dipole correction) then relaxed it for up to 12 steps, towards 0.12 eV/Å. Atoms tagged 0 stayed where the potentials put them, and those tagged 2 moved as one body. The undoped stacks' and crystalline oxides' values were calculated beforehand in the DFT code, with the same PAW files. A threshold shift is the vacuum step of a blank, which is the same stack with a layer of HfO₂, less this stack's.", "check_against_measurements": "This method missed its check: for six elements, differences between mean shifts were 0.32 V off, where 0.25 was allowed and predicting no change gives 0.44. That supports a large change's direction, and not its size. The other quantities are unchecked. No measured shift was compared for B. No measured shift was compared for Mo.", "limits": "There is no silicon channel, gate metal or fixed charge, and the layer was put at the interface by hand. The potentials have no explicit long-range electrostatics. PET-MAD's energies favour large dipoles more than r²SCAN's do, so it probably exaggerates differences between layers. The slab's free faces can set its gap. The melt's height is fixed by an assumed volume for each oxide, which the added thickness mostly repeats.", "note": "This is one small glass. Its step scatters from glass to glass by 0.6 to 1.2 V, depending on the layer, so only the mean of many is a prediction. A state's shares are as the DFT code divides it among the atoms, and another division would give other shares.", "zero_of_the_shifts": "The blank only adds HfO₂ to HfO₂, which should shift nothing, yet its vacuum step lies 0.26 ± 0.05 V from that of the stack with no layer, for an unknown cause. So the zero of these shifts is unsure by about that much, and those from the blank were mostly more negative than the measured ones. This layer's mean shift is negative from the blank and positive from the stack with no layer, so the calculation doesn't show which way it moves a threshold.", "threshold_shift_of_all_cells_V": {"mean": -0.224, "standard_error": 0.072, "cells": 122, "mean_from_the_stack_with_no_layer": 0.048}, "r2SCAN": {"vacuum_step_hafnia_less_silica_eV": -1.544, "slab_gap_eV": 2.393, "highest_filled_state_shares": {"O": 0.94, "Si": 0.0, "Hf": 0.03, "Mo": 0.01, "B": 0.02}, "lowest_empty_state_shares": {"O": 0.35, "Si": 0.0, "Hf": 0.06, "Mo": 0.59, "B": 0.0}, "threshold_shift_V": -0.146, "largest_force_left_eV_per_angstrom": 0.43, "dopants": {"B": {"effective_coordination_number": 2.98, "oxygen_bond_angstrom": 1.372, "share_of_its_oxygens_on_Si": 0.45, "share_of_its_oxygens_on_Hf": 0.27}, "Mo": {"effective_coordination_number": 4.15, "oxygen_bond_angstrom": 1.795, "share_of_its_oxygens_on_Si": 0.06, "share_of_its_oxygens_on_Hf": 0.67}}, "Si_O_Si_bridges": 45, "oxygens_on_one_Si": 6, "O_O_bonds": 0}, "structure_from_the_learned_potentials": {"cell_angstrom": [10.5, 10.5, 30.0], "elements": "O O O O O O O O O Si O O Si Si O Si Si Si O O O O O O O Si O O O O O Si O O O O O O O O O O Si Si Si O Si O O O Si O O O Si Si O O Si Si Si O Si O Si Si O O Si O Si Si O Hf O O O O O O O Hf Hf O O O Hf Hf O Hf O O O Hf Hf O Hf O O O Hf O O O O O O Hf O O O O Hf O O Hf O Hf Hf O O O O Hf O Hf O O O O O Hf O Hf Hf O Hf Hf O Hf O Hf O O Mo O O O B Mo B O B O O O O O B O O Mo O Mo O O O O O O", "tags": "10010001001010111010110111011000110111100011001000000010111011111011000022212112122111212112221111111212121121222111112212211211122222122122212211111111111111111111111111", "positions_angstrom": [[2.328, 2.604, 10.341], [7.977, 2.748, 7.033], [0.426, 9.484, 7.615], [10.386, 5.446, 17.433], [2.584, 2.646, 5.905], [4.185, 0.449, 6.366], [9.515, 9.741, 5.428], [1.607, 5.749, 10.015], [2.039, 4.202, 7.932], [7.746, 1.691, 8.228], [1.75, 4.367, 12.238], [6.371, 1.012, 7.771], [2.514, 1.16, 9.625], [0.568, 9.525, 5.989], [1.627, 7.152, 18.887], [5.311, 5.044, 9.847], [1.439, 5.846, 11.612], [9.56, 9.828, 8.403], [6.328, 10.214, 10.465], [1.297, 8.131, 5.491], [8.765, 6.234, 10.156], [4.004, 0.588, 9.865], [8.597, 4.931, 5.791], [8.244, 8.497, 12.175], [7.453, 2.092, 9.771], [2.263, 2.858, 11.957], [0.085, 3.268, 6.403], [6.886, 6.698, 13.511], [5.87, 6.034, 11.054], [8.351, 9.051, 7.647], [9.152, 0.88, 8.233], [5.559, 10.349, 7.024], [3.721, 2.675, 12.625], [8.237, 5.078, 12.105], [2.138, 6.81, 7.667], [1.466, 0.17, 10.375], [9.517, 9.35, 9.951], [6.146, 1.848, 12.055], [7.095, 5.224, 17.045], [9.245, 4.48, 8.375], [2.243, 1.184, 8.058], [7.773, 6.522, 7.742], [6.699, 5.542, 12.405], [3.423, 8.343, 12.187], [9.147, 3.828, 6.867], [1.614, 5.299, 5.608], [5.162, 3.118, 12.095], [8.038, 7.598, 5.406], [1.598, 0.23, 5.656], [6.657, 4.666, 9.002], [1.607, 3.85, 6.413], [4.051, 5.562, 8.925], [10.165, 6.702, 6.771], [6.602, 9.758, 5.885], [7.051, 1.08, 10.983], [1.216, 6.734, 6.332], [1.375, 1.622, 12.564], [4.426, 8.158, 13.429], [4.915, 9.741, 9.823], [2.69, 1.112, 6.488], [7.621, 8.137, 13.634], [2.44, 7.031, 12.11], [9.159, 9.654, 11.502], [4.198, 8.596, 10.745], [1.36, 0.085, 12.007], [8.066, 5.465, 8.923], [4.88, 3.682, 10.593], [8.421, 0.58, 11.662], [8.619, 6.443, 6.37], [5.19, 9.317, 8.256], [2.451, 5.576, 8.68], [8.099, 9.102, 6.036], [5.552, 3.879, 22.777], [4.082, 7.379, 24.164], [2.786, 2.132, 24.539], [2.636, 5.018, 15.17], [5.229, 9.129, 24.59], [9.315, 9.13, 20.725], [7.253, 5.636, 20.964], [8.082, 3.88, 22.587], [6.334, 3.967, 19.149], [6.668, 5.629, 23.068], [1.418, 2.132, 23.064], [4.111, 2.2, 20.371], [4.147, 9.146, 20.703], [6.57, 2.256, 17.037], [1.419, 9.131, 23.062], [3.039, 3.928, 20.514], [10.48, 2.129, 24.591], [2.917, 0.328, 20.191], [4.194, 5.584, 20.001], [2.787, 9.134, 24.537], [2.786, 5.635, 24.538], [4.082, 0.379, 24.167], [7.996, 3.79, 20.448], [6.849, 2.073, 20.858], [5.717, 1.943, 19.02], [8.641, 3.406, 15.518], [4.204, 2.788, 17.822], [3.183, 0.328, 16.304], [5.631, 9.177, 19.318], [2.832, 7.381, 22.58], [1.604, 9.083, 20.933], [5.227, 5.628, 24.59], [3.447, 2.765, 15.225], [8.036, 5.632, 24.544], [6.84, 9.104, 20.963], [3.081, 8.787, 16.91], [0.302, 3.882, 22.778], [6.754, 7.429, 18.931], [0.303, 7.381, 22.777], [10.48, 9.131, 24.59], [9.333, 7.38, 24.17], [1.612, 2.133, 20.89], [9.347, 2.19, 20.855], [5.535, 5.804, 18.353], [9.803, 7.016, 19.622], [0.276, 8.955, 19.294], [4.081, 3.878, 24.168], [8.082, 0.381, 22.585], [10.115, 0.451, 19.216], [8.038, 2.133, 24.545], [8.084, 7.38, 22.586], [0.219, 2.412, 19.369], [1.804, 5.694, 20.986], [6.669, 2.131, 23.07], [9.914, 4.53, 20.057], [7.005, 0.267, 18.994], [6.467, 9.118, 14.187], [2.832, 0.381, 22.581], [5.554, 0.381, 22.778], [9.335, 0.379, 24.168], [0.303, 0.381, 22.774], [1.417, 5.632, 23.064], [3.028, 7.381, 20.385], [5.229, 2.13, 24.594], [6.67, 9.13, 23.067], [8.401, 0.42, 20.49], [5.556, 7.38, 22.776], [9.332, 3.88, 24.171], [8.038, 9.133, 24.542], [8.068, 7.448, 20.517], [2.829, 3.881, 22.583], [10.479, 5.631, 24.592], [2.949, 1.946, 16.897], [2.116, 9.624, 18.595], [10.374, 6.144, 11.92], [8.852, 3.044, 18.412], [9.15, 5.816, 11.4], [9.946, 9.206, 15.831], [5.167, 8.706, 14.469], [9.485, 0.314, 15.67], [2.493, 3.717, 15.464], [4.703, 8.787, 15.726], [4.257, 7.811, 18.478], [1.866, 1.586, 18.369], [4.458, 0.265, 18.759], [1.203, 9.146, 15.727], [3.194, 5.861, 16.116], [9.668, 8.726, 17.532], [5.859, 4.285, 12.986], [0.499, 5.619, 18.984], [1.539, 3.179, 16.33], [7.786, 3.548, 16.951], [2.578, 7.037, 16.257], [0.012, 9.788, 12.385], [4.275, 5.494, 16.887], [2.59, 9.693, 12.537], [1.685, 4.089, 18.991], [8.891, 8.153, 14.681]]}, "structure_after_r2SCAN": {"cell_angstrom": [10.5, 10.5, 30.0], "elements": "O O O O O O O O O Si O O Si Si O Si Si Si O O O O O O O Si O O O O O Si O O O O O O O O O O Si Si Si O Si O O O Si O O O Si Si O O Si Si Si O Si O Si Si O O Si O Si Si O Hf O O O O O O O Hf Hf O O O Hf Hf O Hf O O O Hf Hf O Hf O O O Hf O O O O O O Hf O O O O Hf O O Hf O Hf Hf O O O O Hf O Hf O O O O O Hf O Hf Hf O Hf Hf O Hf O Hf O O Mo O O O B Mo B O B O O O O O B O O Mo O Mo O O O O O O", "tags": "10010001001010111010110111011000110111100011001000000010111011111011000022212112122111212112221111111212121121222111112212211211122222122122212211111111111111111111111111", "positions_angstrom": [[2.313, 2.588, 10.382], [7.977, 2.748, 7.033], [0.426, 9.484, 7.615], [9.685, 5.764, 17.001], [2.584, 2.646, 5.905], [4.185, 0.449, 6.366], [9.515, 9.741, 5.428], [1.614, 5.739, 10.022], [2.039, 4.202, 7.932], [7.746, 1.691, 8.228], [1.754, 4.365, 12.254], [6.371, 1.012, 7.771], [2.482, 1.157, 9.633], [0.568, 9.525, 5.989], [1.093, 7.451, 18.313], [5.3, 5.023, 9.835], [1.434, 5.835, 11.616], [9.56, 9.828, 8.403], [6.304, 10.232, 10.449], [1.297, 8.131, 5.491], [8.753, 6.213, 10.168], [3.969, 0.579, 9.873], [8.597, 4.931, 5.791], [8.09, 8.517, 12.025], [7.438, 2.113, 9.762], [2.237, 2.837, 12.0], [0.085, 3.268, 6.403], [6.763, 6.716, 13.448], [5.835, 6.014, 11.039], [8.351, 9.051, 7.647], [9.152, 0.88, 8.233], [5.559, 10.349, 7.024], [3.704, 2.634, 12.654], [8.202, 5.088, 12.126], [2.138, 6.81, 7.667], [1.408, 0.18, 10.371], [9.516, 9.33, 9.934], [6.126, 1.841, 12.048], [6.401, 5.555, 16.422], [9.245, 4.48, 8.375], [2.243, 1.184, 8.058], [7.773, 6.522, 7.742], [6.649, 5.52, 12.388], [3.384, 8.356, 12.178], [9.147, 3.828, 6.867], [1.614, 5.299, 5.608], [5.129, 3.096, 12.089], [8.038, 7.598, 5.406], [1.598, 0.23, 5.656], [6.657, 4.666, 9.002], [1.607, 3.85, 6.413], [4.051, 5.562, 8.925], [10.165, 6.702, 6.771], [6.602, 9.758, 5.885], [7.03, 1.093, 10.963], [1.216, 6.734, 6.332], [1.323, 1.606, 12.583], [4.407, 8.253, 13.411], [4.891, 9.744, 9.819], [2.69, 1.112, 6.488], [7.505, 8.138, 13.492], [2.437, 7.018, 12.125], [9.095, 9.652, 11.456], [4.167, 8.6, 10.741], [1.286, 0.079, 12.0], [8.066, 5.465, 8.923], [4.858, 3.662, 10.587], [8.41, 0.6, 11.623], [8.619, 6.443, 6.37], [5.19, 9.317, 8.256], [2.451, 5.576, 8.68], [8.099, 9.102, 6.036], [5.03, 4.207, 22.217], [3.561, 7.707, 23.604], [2.265, 2.46, 23.979], [1.341, 5.545, 15.39], [4.707, 9.457, 24.03], [8.781, 9.484, 20.177], [6.722, 5.967, 20.411], [7.56, 4.208, 22.027], [5.804, 4.291, 18.572], [6.147, 5.957, 22.508], [0.896, 2.46, 22.504], [3.597, 2.512, 19.801], [3.648, 9.488, 20.131], [6.015, 2.584, 16.463], [0.898, 9.459, 22.502], [2.501, 4.241, 19.958], [9.958, 2.457, 24.031], [2.423, 0.66, 19.634], [3.667, 5.891, 19.467], [2.266, 9.462, 23.977], [2.264, 5.963, 23.978], [3.56, 0.707, 23.607], [7.462, 4.124, 19.886], [6.326, 2.4, 20.29], [5.192, 2.272, 18.442], [8.044, 3.777, 14.981], [3.638, 3.192, 17.288], [2.868, 0.845, 15.671], [5.136, 9.496, 18.729], [2.311, 7.709, 22.02], [1.098, 9.408, 20.39], [4.705, 5.956, 24.03], [2.408, 3.471, 14.872], [7.515, 5.96, 23.983], [6.311, 9.431, 20.392], [2.701, 9.324, 16.398], [-0.22, 4.21, 22.218], [6.234, 7.734, 18.365], [-0.218, 7.709, 22.217], [9.959, 9.459, 24.03], [8.811, 7.708, 23.61], [1.073, 2.498, 20.326], [8.836, 2.53, 20.254], [4.926, 6.159, 17.778], [9.31, 7.368, 19.167], [-0.234, 9.274, 18.791], [3.559, 4.206, 23.608], [7.561, 0.709, 22.025], [9.607, 0.784, 18.638], [7.517, 2.46, 23.984], [7.562, 7.708, 22.025], [-0.3, 2.73, 18.747], [1.28, 6.019, 20.428], [6.148, 2.459, 22.51], [9.38, 4.88, 19.576], [6.492, 0.608, 18.432], [6.454, 9.163, 14.161], [2.31, 0.709, 22.021], [5.032, 0.709, 22.217], [8.813, 0.707, 23.608], [-0.218, 0.709, 22.213], [0.896, 5.96, 22.504], [2.512, 7.719, 19.808], [4.707, 2.458, 24.034], [6.148, 9.458, 22.507], [7.886, 0.768, 19.925], [5.034, 7.708, 22.216], [8.81, 4.208, 23.611], [7.516, 9.461, 23.982], [7.536, 7.777, 19.962], [2.308, 4.209, 22.023], [9.958, 5.959, 24.032], [2.372, 2.35, 16.387], [1.644, 9.91, 18.078], [10.364, 6.11, 11.925], [8.283, 3.43, 17.872], [9.134, 5.799, 11.413], [9.605, 9.536, 15.357], [5.111, 8.904, 14.415], [8.848, 0.494, 14.989], [1.323, 4.194, 15.384], [4.584, 9.239, 15.615], [3.725, 8.096, 17.988], [1.449, 1.84, 17.915], [3.942, 0.569, 18.154], [0.848, 9.784, 15.352], [2.424, 6.33, 15.784], [9.202, 9.089, 17.037], [5.811, 4.27, 12.979], [-0.05, 5.932, 18.488], [0.565, 3.298, 16.119], [7.192, 3.914, 16.414], [2.286, 7.644, 15.537], [-0.069, 9.771, 12.377], [3.505, 5.828, 16.453], [2.514, 9.684, 12.524], [1.165, 4.434, 18.432], [8.86, 8.109, 14.408]]}, "run_times": ["melt and quench of 2 cells with the learned potential PET-MAD, 64 runs (170 atoms): 2,168 to 5,358 s each on 4 vCPUs (AMD EPYC, Intel Xeon).", "r²SCAN relaxation, 128 runs (170 atoms): 112 to 1,341 s each on 16 vCPUs (AMD EPYC, Intel Xeon).", "HSE06 single point, 4 runs (170 atoms): 652 to 922 s each on 16 vCPUs (AMD EPYC, Intel Xeon)."]}